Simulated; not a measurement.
{"formula": "MnFeNiSi", "space_group": "F-43m", "property": "magnetocrystalline anisotropy and orbital moments", "method": {"name": "r²SCAN with spin–orbit coupling, by second variation with a local stand-in for r²SCAN's exchange–correlation kernel in the spins' response", "program": "dft", "known_error": "We haven't tested its orbital moments against measurements."}, "notes": ["Orbital moments are means over a site's atoms, within atomic spheres, in second variation, and positive where parallel to the atom's spin.", "The finest k-mesh has 1,024 points, with 38 empty bands and a smearing of 0.1 eV.", "The remaining notes are on the crystal's structure and ground state.", "r²SCAN puts the magnetic metals Cr, Fe and Co too low in energy beside many of their compounds, so one that has been made can seem unstable, most of all where that element is among its competing phases.", "r²SCAN can give a metal moments that are too large, or that the real one lacks, and can choose the wrong order."], "values": {"anisotropy_constant_MJ_per_m3": null, "spin_magnetisation_T": 1.31, "orbital_moments_μB": {"spins along a": {"Mn": 0.01, "Fe": 0.003, "Ni": 0.024}}}, "structure": {"cell": {"a": 5.629}, "sites": [["Mn", "4a", 0, 0, 0], ["Fe", "4c", 0.25, 0.25, 0.25], ["Ni", "4d", 0.75, 0.75, 0.75], ["Si", "4b", 0.5, 0.5, 0.5]], "relaxed_in": "r²SCAN", "starting_structure": "a calculated one from the Open Quantum Materials Database"}, "ground_state": {"method": "r²SCAN", "program": "dft", "energy_above_hull_meV_per_atom": 44, "magnetic_order": "ferromagnetic"}, "notes_on_the_results": {"notes": ["Spin–orbit coupling is added to the collinear state by second variation. In r²SCAN the spin moments within atomic spheres are Mn 3.19, Fe 1.26, Ni 0.64, Si −0.04 μB.", "The crystal and its order are cubic, so to second order in the coupling no direction is favoured. The fourth-order constant that is left isn't calculated. In a metal it is usually some hundredths of a MJ/m³, but can be much more where an atom has a large orbital moment."]}, "run_times": {"this_property": ["r²SCAN single point with force-theorem magnetic anisotropy (4 atoms, 1,024 k-points, spin-polarised): 24 s on 4 vCPUs (AMD EPYC)."]}}